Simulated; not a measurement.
{"step": "SiH3Cl* → SiH2Cl* + H*", "covered_by": "Si*, 14 in the cell, or 14.4 a nm²", "face": "CsCl-type RuSi(110)", "about": "Part of a network of reactions for the thermal atomic layer deposition of RuSi on itself. The slab was cut from the crystal at rev-vdW-DF2's lattice (a = 2.931 Å), and is 6.3 Å thick, with its lowest 50% of atoms held and Ru and Si outermost. In rev-vdW-DF2 it had the lowest surface energy of 8 endings of 5 low-index faces that aren't polar, each in its smallest cell, at chemical potentials midway between those of the film's equilibria with its two neighbouring solids. In rev-vdW-DF2's tests of this slab with Cl, CO and an adatom, a finer k-mesh than the energies' moved an energy of adsorption by up to 0.03 eV (1.5%), a wider cell (where the site was the same) by 0.02 eV (1.1%), and more held layers by 0.04 eV (2.2%), where the percentages are of those energies' mean size. The film is taken to be this form of the crystal, though it may grow in another, or be amorphous.", "method": "Plane-wave PAW DFT in our DFT code. rev-vdW-DF2 made the structures and vibrations, from starts that learned potentials proposed, and r²SCAN+rVV10, optB88-vdW and RPBE are single points on those structures. optB88-vdW is close kin to rev-vdW-DF2, so their agreement shows little. RPBE has no dispersion, so it binds large fragments too weakly, to the slab and to each other. A star marks what is adsorbed. Energies are electronic, with no zero-point energy unless they say so. PET-MAD ran with D3 dispersion. The slab is Ru32Si32, with its lowest 32 atoms held, in a cell of 0.97 nm² by 27.5 Å, with a dipole correction. Its k-mesh is 2×2 shifted for structures and 3×3 for energies, which are extrapolated from a Gaussian smearing of 0.2 eV. Each energy had a search for lower electronic states. rev-vdW-DF2's also tested for a magnet, and the other methods have spin only where it found one. In a bond or a structure the slab's atoms are marked (s) and the layer's (l), and z is from the slab's highest atom under the layer alone. Atoms count as bonded within 1.22 times the sum of their covalent radii plus 0.1 Å, and hollows of different stacking aren't told apart. Wavenumbers are with the slab held still, so by the reduced mass the stretch of a bond to one of its atoms is too low, by up to about half where that atom is much the lighter. The layer is held still too, so the stretch of a heavy atom's bond to one of its light atoms can be several times too low. The layer serves as the surface. Its atoms stay near their places in the lowest arrangement found in which all touch the slab, and none of the slab's moves by over about 1.8 Å. Each energy is taken against that layer alone. Whatever the equation names is added to the whole layer. Whether such a layer would form, or last at a process's temperature, isn't tested here. Each reactant and product is at its lowest found, in a cell of its own with the whole layer. But SiH3Cl* was sought by landing the free molecule, so a lower form may lie behind a barrier. A path may pass through such a form, and the values still count from the given one.", "the_layer_alone_in_rev-vdW-DF2": {"copies_by_their_bonds": {"Si to 1 Ru and 1 Si": 10, "Si to 2 Ru and 1 Si": 4}, "contacts_of_bonding_length_between_copies": {"Si–Si": 22}}, "search": "The learned potential PET-MAD began 18 scans and 40 guesses with the bonds half made, and refined the lowest. DFT tried 3 of its lowest paths, and a lower one may exist. Moves between sites are taken to be faster than the step.", "known_errors": ["Against 15 barriers of small molecules on Ru, Rh, Ir and NiAl, derived from measurements (three are those of functionals that match molecular beams, one of them RPBE), the mean absolute error was 0.41 eV (46% of the mean size) in rev-vdW-DF2, 0.50 (55%) in r²SCAN+rVV10, 0.35 (39%) in optB88-vdW and 0.16 (18%) in RPBE. On average rev-vdW-DF2 put the 7 from the gas 0.56 eV (77%) too low, the 5 splittings on the surface 0.29 eV (31%) too low and the 3 recombinations 0.28 eV (22%) too high. In rev-vdW-DF2, 29 differences between them of over 0.2 eV (0.87 on average) were 58% off, and 86% had the right sign. So rev-vdW-DF2 missed our pass mark (0.2 eV and 25%, with differences under 50% off and 85% right in sign). RPBE met it. Trends between faces are barely tested. No measured case had a halogen, a precursor or a large ligand, or was on Mo or a silicide.", "That check is of clean faces. Among spectators only two values were checked, water's binding among O on Ru and CO's barrier to burning among O on Rh (with 0.44 of a layer, against the measured 0.5), and the mean absolute error was 0.18 eV (20% of the mean size) in rev-vdW-DF2, 0.33 (37%) in r²SCAN+rVV10, 0.18 (21%) in optB88-vdW and 0.27 (30%) in RPBE. These are too few for a pass.", "A lower arrangement may exist. A fragment that is no step's reactant has seldom had such a start.", "Of 161 random states and tops on covered faces, a search twice as long from another seed found one lower by over 0.1 eV for 29 (18%), by 1.12 eV at most, and only a higher one for 25. It found one for 1 of the 2 that had none.", "In 14 random cases with no spin in the narrower cells, VASP's r²SCAN+rVV10 gave the saddles' heights over their two ends within 0.008 eV of this program's on average (1.0% of their mean size), and 0.04 eV at worst."], "outcome": "The top is a saddle that was converged on DFT's forces, with a negative curvature along its mode. DFT relaxations from its two sides gave the structures before and after it. Those could stop at 0.05 eV/Å, so either may be a shelf and no true minimum.", "top_above_the_reactants_eV": {"covered": {"rev-vdW-DF2": 0.74, "r²SCAN+rVV10": 0.73, "optB88-vdW": 0.8, "RPBE": 0.92, "range": "0.19 eV, 24% of their mean size (0.07 eV without RPBE)"}, "clean": {"rev-vdW-DF2": 0.33, "r²SCAN+rVV10": 0.42, "optB88-vdW": 0.33, "RPBE": 0.38}}, "top_above_the_free_molecule_eV": {"covered": {"rev-vdW-DF2": 0.42, "r²SCAN+rVV10": 0.41, "optB88-vdW": 0.41, "RPBE": 1.07, "range": "0.66 eV, 114% of their mean size (0.01 eV without RPBE)", "signs": "agree"}, "clean": {"rev-vdW-DF2": -1.35, "r²SCAN+rVV10": -1.47, "optB88-vdW": -1.16, "RPBE": -0.55}}, "top_above_the_products_eV": {"covered": {"rev-vdW-DF2": 1.15, "r²SCAN+rVV10": 1.06, "optB88-vdW": 1.35, "RPBE": 1.3, "range": "0.29 eV, 24% of their mean size (0.29 eV without RPBE)"}, "clean": {"rev-vdW-DF2": 0.34, "r²SCAN+rVV10": 0.39, "optB88-vdW": 0.37, "RPBE": 0.37}}, "reaction_energy_eV": {"covered": {"rev-vdW-DF2": -0.41, "r²SCAN+rVV10": -0.33, "optB88-vdW": -0.55, "RPBE": -0.37, "range": "0.22 eV, 53% of their mean size (0.22 eV without RPBE)", "signs": "agree"}, "clean": {"rev-vdW-DF2": -0.01, "r²SCAN+rVV10": 0.03, "optB88-vdW": -0.04, "RPBE": 0.01}}, "rise_of_the_top_from_the_clean_face_eV": {"rev-vdW-DF2": 1.77, "r²SCAN+rVV10": 1.88, "optB88-vdW": 1.57, "RPBE": 1.62, "range": "0.31 eV, 18% of their mean size (0.31 eV without RPBE)", "signs": "agree"}, "rates": {"about": "By transition-state theory, at kT/h over the highest in free energy of the top and the two sides, with no tunnelling, diffusion or count of equivalent paths. Where two fragments meet, a constant is per site, and is to be multiplied by both coverages. The adsorbate's atoms vibrate harmonically on a rigid slab, with imaginary modes and those under 50 cm⁻¹ raised to that, which understates the entropy of what is loosely bound. They leave out the layer's own vibrations and the entropy of its arrangements.", "°C": [200, 300, 400], "forward": {"rev-vdW-DF2_zero_point_change_to_the_top_eV": -0.06, "rev-vdW-DF2_prefactor_over_the_top_at_300_°C_per_s": "2.5e+11", "log10_rate_constant_per_s": {"rev-vdW-DF2": [4.2, 5.4, 6.3], "r²SCAN+rVV10": [4.3, 5.5, 6.4], "optB88-vdW": [3.5, 4.9, 5.9], "RPBE": [2.2, 3.8, 4.9], "range": [2.1, 1.7, 1.5], "range_without_RPBE": [0.8, 0.6, 0.5]}}, "backward": {"rev-vdW-DF2_zero_point_change_to_the_top_eV": -0.04, "rev-vdW-DF2_prefactor_over_the_top_at_300_°C_per_s": "3.3e+12", "log10_rate_constant_per_s": {"rev-vdW-DF2": [0.8, 2.8, 4.3], "r²SCAN+rVV10": [1.6, 3.5, 4.9], "optB88-vdW": [-1.4, 1.0, 2.8], "RPBE": [-0.9, 1.5, 3.2], "range": [3.0, 2.5, 2.1], "range_without_RPBE": [3.0, 2.5, 2.1]}}, "from_the_gas": {"about": "Of an ideal gas that is trapped at every collision, and then either leaves or takes this step, on 15 sites a nm².", "collisions_per_site_and_s_at_10_Pa": [9900.0, 9000.0, 8300.0], "log10_chance_per_collision": {"rev-vdW-DF2": [-7.9, -7.1, -6.4], "r²SCAN+rVV10": [-7.8, -7.0, -6.3], "optB88-vdW": [-7.8, -7.0, -6.3], "RPBE": [-14.8, -12.7, -11.3], "range": [7.0, 5.7, 5.0], "range_without_RPBE": [0.1, 0.1, 0.1]}}}, "in_rev-vdW-DF2": {"apart": {"SiH3Cl*": "no bond to the slab", "H*": "H to 1 Si", "SiH2Cl*": "Si to 1 Si"}, "along_the_path": {"before": {"eV_against_the_top_on_the_structures_mesh": -0.77, "parting_Si1–H3_Å": 1.49, "bonded": "no bond to the slab"}, "top": {"eV_against_the_top_on_the_structures_mesh": 0.0, "parting_Si1–H3_Å": 1.63, "bonded": "Si to 1 Si; H to 1 Si"}, "after": {"eV_against_the_top_on_the_structures_mesh": -0.69, "parting_Si1–H3_Å": 2.41, "bonded": "Si to 1 Si; H to 1 Si"}}, "at_the_top": {"bonds_to_the_slab_Å": {"Si1–Si(l)": [2.81], "H3–Si(l)": [1.75]}, "own_bonds_Å": {"Si1–H2": 1.49, "Si1–H3": 1.63, "Si1–H4": 1.5, "Si1–Cl5": 2.12}, "bader_charge_e": -0.3, "bader_charges_e": {"Si1": 2.34, "H2": -0.64, "H3": -0.62, "H4": -0.63, "Cl5": -0.75}, "work_function_eV": {"the_layer_alone": 4.31, "with_it": 4.61}, "wavenumbers_cm-1": "268i 34 70 98 125 297 434 554 667 760 873 977 1364 2085 2138", "structure_Å": "Si1 0.00 0.00 4.75; H2 -1.43 -0.38 4.60; H3 0.19 1.40 3.93; H4 0.18 0.73 6.05; Cl5 1.18 -1.69 5.23; Si(l) 0.50 -0.65 2.06; Si(l) 0.03 2.14 2.35"}}, "notes": ["SiH3Cl* is bound differently on the clean face (Si to 2 Ru; H to 1 Ru (×2)), so the two faces' values are of unlike states.", "SiH3Cl* is taken as it lands from the gas, with no full bond from its Si to the slab. A form with one may be much lower, and may be the one in which it lands on another face.", "The two faces' tops are bound in unlike ways, so their difference includes a change of path.", "In RPBE the reactant lies above the free molecule at this structure, so barriers and rates from that state mean little there."], "doubts": ["Some of these results are doubtful; see the notes after them."], "notes_on_the_results": {"doubts": ["In rev-vdW-DF2 1 of 2 starts of SiH3Cl* on the clean face didn't stay as they were. The lowest of those became SiH2Cl* + H*, 0.56 eV above the given state, which may be short-lived.", "On PET-MAD 25 of 40 starts of SiH3Cl* on the clean face broke up, so it may split as it lands. Its state is only the lowest that stayed whole.", "H* moves distant atoms of the slab or the layer by up to 1.03 Å, so its energy may include a change of the face itself.", "SiH2Cl* moves an atom of the slab or the layer by 0.76 Å, so it doesn't simply lie on the face as that was cut."]}, "run_times": ["a search for a fragment's layers with the learned potential PET-MAD (84 atoms): 1,604 s on 16 vCPUs (AMD EPYC).", "anneals by molecular dynamics, and relaxations with a learned potential, and not DFT (78 atoms): 102 s on one shared H100.", "relaxations with a learned potential, and not DFT (78 atoms): 2 s on one shared H100.", "rev-vdW-DF2 relaxation of a slab in our DFT code, 5 runs (78 atoms): 53 to 91 s each on 16 vCPUs (AMD EPYC, Intel Xeon).", "rev-vdW-DF2 single point on a slab in our DFT code, with a search for lower electronic states, 4 runs (78 to 83 atoms): 35 to 256 s each on 16 vCPUs (AMD EPYC, Intel Xeon).", "a search for a fragment's poses with the learned potential PET-MAD (83 atoms): 165 s on 16 vCPUs (AMD EPYC).", "a search for a step's saddles with the learned potential PET-MAD (83 atoms): 1,352 s on 16 vCPUs (AMD EPYC).", "rev-vdW-DF2 search for a saddle and its ends in our DFT code, with the learned potential PET-MAD choosing the steps (83 atoms): 1,514 s on 16 vCPUs (Intel Xeon).", "r²SCAN+rVV10 single point on a slab in our DFT code, with a search for lower electronic states, 2 runs (78 to 83 atoms): 125 to 134 s each on 16 vCPUs (AMD EPYC, Intel Xeon).", "optB88-vdW single point on a slab in our DFT code, with a search for lower electronic states, 2 runs (78 to 83 atoms): 30 to 35 s each on 16 vCPUs (AMD EPYC).", "RPBE single point on a slab in our DFT code, with a search for lower electronic states, 2 runs (78 to 83 atoms): 27 to 29 s each on 16 vCPUs (AMD EPYC).", "rev-vdW-DF2 force constants of an adsorbate by finite differences in our DFT code (83 atoms): 620 s on 16 vCPUs (Intel Xeon)."]}